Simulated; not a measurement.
{"formula": "Bi2O2Se", "space_group": "I4/mmm", "property": "the electronic and static permittivities, Born charges and optical vibrations at Γ", "method": {"name": "the dielectric response, starting from the crystal as relaxed in r²SCANh", "program": "our DFT code", "run_in": "r²SCANh", "by_quantity": ["birefringence: r²SCANh, of the electrons alone, at long wavelengths; in size", "refractive index: r²SCANh, of the electrons alone, at long wavelengths"], "in_general": "Perturbation theory gives the electronic permittivity and, except in most magnets, the Born charges. Where it can't take the ground state's functional, another stands in. Harmonic vibrations give the ions' part. Against measurements, r²SCAN's electronic permittivity was typically 5% off (HSE06's 2%), at worst 31% high or 66% low, and the top frequency 3%. Across 120 crystals, r²SCAN's static permittivity was typically 4% off below 20, and 21% above. Our DFT code gives the electrons' response and force constants. A repeat uses VASP. Our own scripts take slopes where runs give only forces or Berry phases, impose symmetry and sum rules, find the modes, and apply Gonze and Lee's formulas.", "caveats": ["Our DFT code calculated the response to a field and the vibrations at Γ by perturbation theory in r²SCANh, for the relaxed crystal. The field's k-mesh was a little too coarse. So the response is corrected by two thirds of the change that r²SCAN shows from that mesh to a converged one, since HSE06's electronic permittivity changed by about that share in our tests."]}, "caution": "Some of these results are doubtful; see the notes after them.", "structure": {"cell": {"a": 3.88, "c": 12.248}, "sites": [["Bi", "4e", 0, 0, 0.3522], ["O", "4d", 0, 0.5, 0.25], ["Se", "2a", 0, 0, 0]], "relaxed_in": "r²SCANh", "starting_structure": "a calculated one from the Materials Project"}, "values": {"electronic_permittivity": 10.26, "static_permittivity": null, "refractive_index": 3.204, "birefringence": 0.378, "lowest_optical_vibration_at_Γ_in_cm⁻¹": 7, "highest_vibration_at_Γ_without_the_longitudinal_shift_in_cm⁻¹": 440, "highest_vibration_at_Γ_with_the_longitudinal_shift_in_cm⁻¹": 528}, "notes_on_the_results": {"notes": ["Our DFT code calculated the response to a field and the vibrations at Γ by perturbation theory in r²SCANh, for the relaxed crystal. The field's k-mesh was a little too coarse. So the response is corrected by two thirds of the change that r²SCAN shows from that mesh to a converged one, since HSE06's electronic permittivity changed by about that share in our tests. Uncorrected, its mean is 10.14.", "Electronic permittivity ε∞, with the ions held: 11.05 in the plane of a and b and 8.68 along c, with a mean of 10.26. Well below the gap and above the vibrations, the mean gives a refractive index of 3.204, and the birefringence is 0.378, with the lower index for a field along c.", "Born charges in e, as means over directions: Bi +5.92, O −3.98, Se −3.88 (principal values −4.25, −4.25 and −3.14).", "The static permittivity is too unsure to count as a result. A polar vibration, at 7 cm⁻¹, is too near zero to tell whether the crystal would distort, since for such a vibration a real frequency under 20 cm⁻¹ can't be told from an imaginary one. As calculated, the static permittivity would be 10134 in the plane of a and b and 195 along c, with a mean of 6821. The polar vibrations' mean frequency, weighted by what each adds and taken over inverse squares, is only roughly 7 cm⁻¹.", "Optical vibrations at Γ, without the longitudinal shift, in cm⁻¹: 7* (×2), 41*, 64 (×2), 169, 258* (×2), 371, 396*, 440 (×2). Those marked * are infrared-active. The lowest one's kinetic energy is 78% Se and 19% Bi, and the highest one's 100% O. With the field that a long polar wave brings, the highest frequency in any direction is 528 cm⁻¹, and that vibration's kinetic energy is 93% O."], "on_the_method": {"caveats": ["The static permittivity is too unsure to count as a result. A polar vibration, at 7 cm⁻¹, is too near zero to tell whether the crystal would distort, since for such a vibration a real frequency under 20 cm⁻¹ can't be told from an imaginary one."]}}, "run_times": {"this_calculation": ["Our DFT code, r²SCANh DFPT Γ-point phonons with their ground state (5 atoms, 147 k-points): 7.4 min on 16 vCPUs (Intel Xeon).", "Our DFT code, r²SCANh single point (5 atoms, 75 k-points): 12 s on 16 vCPUs (AMD EPYC).", "Our DFT code, r²SCANh DFPT permittivity and Born charges with their ground state (5 atoms, 75 k-points): 76 s on 16 vCPUs (Intel Xeon).", "Our DFT code, r²SCANh DFPT permittivity and Born charges with their ground state (5 atoms, 243 k-points): 2.8 min on 32 vCPUs (Intel Xeon).", "Our DFT code, r²SCAN DFPT permittivity and Born charges with their ground state, 2 runs (5 atoms): 18 s (75 k-points) and 49 s (243 k-points) on 4 vCPUs.", "Our DFT code, r²SCAN DFPT permittivity and Born charges with their ground state (5 atoms, 147 k-points, 1,728-point k-mesh for the field's response in a reduced basis, 4,608-point k-mesh for the sum of the electric susceptibility): 2.8 min on 16 vCPUs (AMD EPYC).", "Together these used 4.6 vCPU-hours."]}}